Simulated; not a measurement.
{"formula": "ScIr2", "space_group": "Fd-3m", "property": "relaxed structure and ground state", "method": {"name": "r²SCAN", "program": "ABINIT 10.8.3", "in_general": "The crystal is relaxed with density functional theory in ABINIT, a plane-wave PAW code, using r²SCAN, a meta-GGA functional, with spin. DFT starts from a learned potential's guess (PET-MAD or PET-OMat) where that lies near the starting structure, and from the starting structure too where the guess goes far. A few collinear magnetic orders are tried wherever a moment survives, and the relaxation keeps the starting symmetry unless such an order lowers it. All this is at 0 K, for perfectly ordered crystals, without zero-point energy, spin–orbit coupling, a Hubbard U or long-range dispersion forces. ABINIT's PAW files are the JTH set, which was made with PBE."}, "structure": {"origin_choice": 2, "cell": {"a": 7.366}, "sites": [["Sc", "8a", 0.125, 0.125, 0.125], ["Ir", "16d", 0.5, 0.5, 0.5]], "relaxed_in": "r²SCAN", "starting_structure": "a measured one from the Crystallography Open Database", "before_relaxation": {"space_group": "Fd-3m", "origin_choice": 2, "cell": {"a": 7.348}, "sites": [["Sc", "8a", 0.125, 0.125, 0.125], ["Ir", "16d", 0.5, 0.5, 0.5]]}}, "values": {"volume_Å3_per_atom": 16.65, "density_g_per_cm3": 14.27, "formation_energy_eV_per_atom": -0.817, "band_gap_eV": 0.0, "magnetic_order": "none"}, "measured": ["Measured at an unlisted temperature: a = 7.348 Å (Compton and Matthias, Acta Crystallographica 12, 651, 1959; COD 2310175). The relaxed volume is 0.7% larger."], "notes_on_the_results": {"notes": ["Relaxed ScIr₂: space group Fd-3m, 6 atoms in the primitive cell, 16.65 Å³ per atom, 14.27 g/cm³", "Neighbours: Sc has 12 Ir at 3.05 Å and 4 Sc at 3.19 Å. Ir has 6 Ir at 2.60 Å and 6 Sc at 3.05 Å [icosahedron].", "Formation energy: −0.817 eV per atom, from hcp Sc (space group P6_3/mmc, ferromagnetic in r²SCAN, unlike the real metal; the moments lower it by about 40 meV per atom) and fcc Ir (space group Fm-3m).", "Magnetism: no moments. No lower state came from starting with parallel or opposed spins.", "Band gap (r²SCAN): none, so it is a metal. The density of states at the Fermi level, averaged over about 0.1 eV, is 0.59 per eV per atom."]}, "run_times": {"this_calculation": ["ABINIT, r²SCAN single point, 9 runs: from 44 s (6 atoms, 6×6×6 k-mesh, light settings) to 12 min (12 atoms, 108 k-points, spin-polarised, light settings) on 16 vCPUs (AMD EPYC), summing to 29 min.", "The learned potential PET-OMat, finite-difference Hessian to precondition DFT's relaxation (6 atoms): 12 s on 4 vCPUs (AMD EPYC).", "ABINIT, r²SCAN relaxation (6 atoms, 6×6×6 k-mesh, 2 steps): 1.7 min on 16 vCPUs (AMD EPYC).", "ABINIT, r²SCAN single point with band energies (6 atoms, 432 k-points, bands at 51 k-points): 1.8 min on 16 vCPUs (AMD EPYC).", "Together these used 8.7 vCPU-hours."]}}